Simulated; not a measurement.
{"material": "amorphous Ti₅₇Zr₂₃Pb₂₀ oxide", "nominal_atomic_percent": {"O": 64.29, "Pb": 7.14, "Ti": 20.36, "Zr": 8.21}, "how_its_cells_were_made": "The learned potential PET-MAD-S 1.6 cooled 6 melts of about 98 atoms (starting temperature 3400 to 4100 K) at 75 to 89 K/ps, with its pressure corrected to DFT's, to 45% of their starting temperature, and then to 300 K in a few ps. VASP, in r²SCAN+rVV10 without spin, then relaxed each glass's atoms and volume at 0 K. Springs kept the hot anions from pairing. So fast a quench leaves more disorder than a real glass has, and the composition may really crystallise or unmix.", "cell": "Number 3 of 6. One cell's values scatter about the glass's.", "atoms_in_the_cell": {"O": 63, "Pb": 7, "Ti": 20, "Zr": 8}, "structure": {"method": "A learned potential's quench, last relaxed in r²SCAN+rVV10 by our DFT code.", "cubic_cell_side_angstrom": 10.84, "positions_angstrom": {"O": [[3.06, 1.64, 2.18], [10.59, 0.11, 0.89], [8.02, 6.64, 6.65], [7.11, 6.93, 4.25], [0.87, 10.29, 7.41], [9.46, 9.89, 9.39], [6.11, 8.6, 2.22], [1.87, 10.5, 10.0], [7.92, 4.44, 10.16], [7.84, 4.19, 4.05], [0.43, 5.11, 6.08], [9.13, 1.25, 2.76], [4.23, 6.8, 0.49], [0.95, 1.06, 3.81], [0.08, 7.62, 7.53], [10.76, 3.71, 3.65], [8.16, 4.11, 6.74], [5.85, 2.92, 10.68], [4.53, 0.95, 10.61], [4.32, 0.16, 4.88], [2.23, 5.42, 10.82], [6.63, 9.55, 9.74], [6.34, 3.41, 8.15], [3.08, 5.79, 8.34], [0.73, 2.82, 1.37], [6.19, 0.97, 7.93], [1.65, 8.01, 9.68], [5.81, 5.82, 8.28], [8.22, 1.59, 0.07], [2.48, 3.48, 4.37], [7.45, 9.15, 7.33], [6.46, 1.83, 5.57], [3.75, 0.34, 7.81], [8.66, 1.17, 7.84], [1.58, 6.97, 4.25], [3.82, 3.13, 8.85], [6.5, 2.6, 2.16], [7.16, 5.99, 1.51], [9.94, 7.46, 5.2], [5.32, 0.26, 2.28], [5.7, 4.86, 5.73], [9.45, 8.15, 0.61], [3.25, 5.63, 5.73], [9.33, 1.87, 5.22], [1.75, 5.08, 2.53], [4.22, 8.34, 9.03], [9.91, 6.13, 2.49], [9.55, 5.46, 8.41], [10.67, 2.18, 9.8], [10.46, 5.28, 0.13], [9.15, 3.53, 1.62], [2.43, 8.53, 6.5], [0.74, 9.47, 4.43], [9.2, 9.2, 3.37], [4.11, 2.7, 6.33], [4.6, 5.81, 2.99], [1.02, 8.64, 1.69], [6.93, 9.9, 4.59], [7.64, 6.91, 9.43], [9.58, 9.92, 5.97], [4.18, 8.47, 4.02], [4.03, 3.73, 1.34], [5.12, 7.77, 6.49]], "Pb": [[8.08, 10.0, 1.42], [2.24, 1.87, 10.48], [2.42, 10.16, 2.99], [10.8, 1.57, 7.44], [4.91, 3.42, 4.12], [0.71, 4.53, 9.17], [4.74, 9.42, 0.38]], "Ti": [[0.43, 8.92, 6.26], [1.66, 2.54, 3.05], [7.58, 5.07, 8.48], [4.8, 1.06, 6.39], [7.95, 10.39, 8.66], [3.41, 5.36, 1.5], [10.04, 1.81, 0.62], [1.71, 5.21, 4.75], [5.22, 2.07, 9.19], [5.39, 9.94, 3.73], [10.03, 6.26, 6.81], [4.91, 1.97, 1.38], [3.64, 7.54, 5.53], [0.01, 4.7, 1.86], [7.45, 2.31, 6.94], [7.5, 3.13, 0.7], [9.11, 2.91, 3.68], [7.35, 5.32, 5.37], [6.1, 6.83, 2.67], [3.03, 6.78, 9.85]], "Zr": [[8.11, 8.49, 5.43], [8.68, 6.34, 0.24], [4.39, 4.56, 7.42], [0.25, 9.24, 10.69], [2.66, 9.63, 8.33], [10.0, 0.13, 4.23], [6.14, 7.89, 8.34], [10.79, 7.8, 3.19]]}}, "density": {"method": "The volume that VASP's r²SCAN+rVV10 gave after the learned potential's quench.", "known_error": "It was 4% from the measured density (root mean square) in 45 oxide glasses and dense films.", "g_per_cm3": 5.4}, "thermal_conductivity": {"method": "Calculated by the harmonic theory of Allen and Feldman, in r²SCAN+rVV10 without spin, by our plane-wave PAW DFT code. That relaxed the cell's atoms again at its volume, to 0.003 eV/Å, and found its force constants by perturbation theory, at 500 eV and Γ. They were interpolated to 4×4×4 wavevectors, with the long-ranged forces of the Born charges. A mode's diffusivity sums its couplings to the others by the heat flux, and we gave that sum's delta function a Gaussian's standard deviation of 1.1 meV, which is four spacings of the lower half of the modes. The modes have Bose–Einstein statistics, and the structure is frozen at every temperature. Anharmonicity, the long free paths of sound waves, any electrons' heat and a film's interfaces are left out.", "known_error": "It usually reads low, and it failed its check on films. For about 55 bulk oxide glasses at room temperature, it gave a median 0.8 of the measured value, and 0.65 to 1.1 for eight in ten. About a quarter of those were measured as diffusivities, which we multiplied by our own heat capacities. For 19 oxide and nitride films the median was 0.8 too, but that range was 0.5 to 1.6, and it predicted the changes between one laboratory's films no better than assuming none. In–Zn and In–Ga–Zn oxides read 0.45 to 0.75, and no oxide of Hf or Zr could be checked. Other temperatures are nearly unchecked, and the cold values can be much lower still, as Si₃N₄'s was at 100 K.", "at_300_k_w_per_m_k": 0.899, "along_x_y_and_z_at_300_k_w_per_m_k": [0.882, 0.946, 0.87], "by_temperature_w_per_m_k": {"100 K": 0.43, "150 K": 0.61, "200 K": 0.74, "250 K": 0.833, "300 K": 0.899, "400 K": 0.983, "500 K": 1.03, "600 K": 1.06}}, "dielectric_response": {"method": "Perturbation theory in r²SCAN+rVV10 by our DFT code, on a shifted 2×2×2 mesh, with the ions' part from the harmonic modes at Γ. One soft mode can dominate that part in a cell.", "known_error": "These weren't themselves checked against measurements. In 356 oxide cells both constants were a median 2% above those of a method in VASP, whose static constant erred by about 25% against measured oxides. That one was 1.6 to 1.8 times too high for five of nine films with much La or Zr, and only 0.4 to 0.6 of the four highest measured constants, those of Nb₂O₅, SrTa₂O₆, LaLuO₃ and a bismuth borate.", "electronic_dielectric_constant": 5.19, "static_dielectric_constant": 23.9, "mean_born_charges_e": {"O": -2.63, "Pb": 3.41, "Ti": 4.86, "Zr": 5.54}}, "run_times": ["r²SCAN+rVV10 relaxation, perturbation theory with a field and Allen–Feldman sums in our DFT code (98 atoms): 703 s on 16 vCPUs (AMD EPYC)."]}